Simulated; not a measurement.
{"formula": "BaEuI2F2", "space_group": "P4mm", "property": "electric field gradients and quadrupole couplings", "method": {"name": "r²SCAN+rVV10", "program": "dft", "known_error": "In our tests on 74 crystals, none a known magnet or with a U, 83 quadrupole couplings lay typically 10% from the measured ones, but small ones can be far off, and in four salts with nearly degenerate d orbitals Fe's Mössbauer splittings were mostly 1.6 to 3 times too large."}, "notes": ["The gradients are for atoms at rest. Vzz is the tensor's principal value of largest size. A coupling is the size of eQVzz/h, for the isotope's tabulated quadrupole moment Q (Stone, IAEA, INDC(NDS)-0833, 2021). A site's number counts its element's sites in the structure's order.", "Spin–orbit coupling is left out, which can move the gradients at and beside Eu and I. In our tests it moved some heavy elements' by next to nothing, and Bi's in Bi₂Se₃ by over half.", "We haven't compared a gradient at Eu with measurement, so the known error doesn't cover it.", "The gradients are those of the magnetic state, whose order, uneven filling of the orbitals or slight distortion can give a site a gradient or an asymmetry that the structure's symmetry forbids. Where it makes a site's atoms differ, the largest is given. An NQR line leaves out the hyperfine field of that order, which would split it.", "The remaining notes are on the crystal's structure and ground state.", "r²SCAN can make the volume of a compound of divalent Eu 5% too small.", "r²SCAN puts europium's filled 4f states too high, so the real gap may be much wider than r²SCAN's.", "With spin–orbit coupling a gap in r²SCAN+rVV10 is usually too narrow, so it needn't be nearer the real one than the gap without.", "r²SCAN+rVV10 can choose the wrong magnetic order, or give one to a crystal that really has none."], "caution": "The crystal's structure or ground state is in some doubt; see the notes after the results.", "values": {"sites": {"Ba": {"Vzz_1e21_V_per_m2": 5.23, "asymmetry": 0.0, "isotope": "137Ba", "quadrupole_coupling_size_MHz": 29.8, "highest_NQR_line_MHz": 14.9}, "Eu": {"Vzz_1e21_V_per_m2": 11.2, "asymmetry": 0.0, "isotope": "151Eu", "quadrupole_coupling_size_MHz": 244, "highest_NQR_line_MHz": 73.1}, "I1": {"Vzz_1e21_V_per_m2": -6.35, "asymmetry": 0.0, "Vzz_axis": "along c", "isotope": "127I", "quadrupole_coupling_size_MHz": 106, "highest_NQR_line_MHz": 31.7}, "I2": {"Vzz_1e21_V_per_m2": 1.34, "asymmetry": 0.0, "Vzz_axis": "along c", "isotope": "127I", "quadrupole_coupling_size_MHz": 22.2, "highest_NQR_line_MHz": 6.67}, "F": {"Vzz_1e21_V_per_m2": 1.95, "asymmetry": 0.08}}}, "structure": {"cell": {"a": 4.444, "c": 8.152}, "sites": [["Ba", "1a", 0, 0, 0], ["Eu", "1b", 0.5, 0.5, 0.33], ["I", "1a", 0, 0, 0.5032], ["I", "1b", 0.5, 0.5, 0.8128], ["F", "2c", 0.5, 0, 0.1759]], "relaxed_in": "r²SCAN+rVV10", "starting_structure": "a calculated one from the Open Quantum Materials Database"}, "ground_state": {"method": "r²SCAN+rVV10", "program": "dft", "energy_above_hull_meV_per_atom": 23, "magnetic_order": "ferromagnetic", "kind_of_order_is_decided_in_this_method": false}, "notes_on_the_results": {"notes": ["By Löwdin's projections, I1's p orbital along the axis of Vzz holds 1.80 electrons, and the two across it 1.76 each on average; I2's p orbital along the axis of Vzz holds 1.78 electrons, and the two across it 1.77 each on average. These counts move charge from anions to cations, so they compare only between sites with like neighbours, and to about 0.03 electron. In our tests an imbalance of under 0.2 electron followed the gradient poorly.", "The remaining notes are on the crystal's structure and ground state.", "The crystal's strongest bonds, judged by their lengths, formed layers before its relaxation, and now form a three-dimensional network.", "The magnetic order is undecided, since the lowest states are too close to rank with confidence.", "The gap depends on the order: in r²SCAN+rVV10 and on the same k-points, another state, with opposed spins and no net moment, has a gap that is 0.08 eV wider."]}, "run_times": {"this_property": ["r²SCAN+rVV10 single point with electric field gradients (6 atoms, 216 k-points, spin-polarised): 39 s on 4 vCPUs (Intel Xeon).", "r²SCAN+rVV10 single point (6 atoms, 216 k-points, spin-polarised): 46 s on 4 vCPUs (Intel Xeon).", "Together these used 5.7 vCPU-minutes."]}}